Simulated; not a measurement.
{"formula": "ZrTi4In3", "space_group": "P4/mmm", "property": "relaxed structure and formation energy", "method": {"name": "r²SCAN", "program": "dft", "known_error": "On alloys and other crystals with few anions or none in our tests, it missed measured formation enthalpies by 0.05 eV per atom and volumes by 1.5% on average. Its competing phases and elements may have used any of our builds. Put on one zero, their energies agreed within 0.13 meV per atom in nine of ten, but about one magnetic run in fifty ended in another state."}, "notes": ["A learned potential took the relaxation's first steps, and DFT finished it. No distortion of lower symmetry was looked for, except any that an order of spins or orbitals brings, so the crystal may be unstable against one.", "The hull is built from a list of measured and predicted phases of these elements, in the same method. Most of those were relaxed by a learned potential and then loosely by DFT, which in a few left the potential's cell as it was.", "In our tests the cohesive energies of 22 transition metals missed by 0.4 eV per atom on average, and a compound carries its elements' errors in proportion.", "The states at the Fermi level are averaged over about 0.1 eV.", "A label such as In1 counts that element's sites, in the structure's order.", "The formation energy is relative to ω-Zr (lower in r²SCAN than its usual form), ω-Ti (lower in r²SCAN than its usual form) and tetragonal In.", "Our list of phases has no other structure of this formula, so none was compared.", "r²SCAN can give a metal moments that are too large, or that the real one lacks, and can choose the wrong order."], "structure": {"cell": {"a": 4.2, "c": 8.906}, "sites": [["Zr", "1a", 0, 0, 0], ["Ti", "4i", 0, 0.5, 0.2523], ["In", "1b", 0, 0, 0.5], ["In", "1c", 0.5, 0.5, 0], ["In", "1d", 0.5, 0.5, 0.5]], "relaxed_in": "r²SCAN", "before_relaxation": {"source": "a calculated one from the Alexandria database", "space_group": "P4/mmm", "cell": {"a": 4.33, "c": 8.272}, "sites": [["Zr", "1a", 0, 0, 0], ["Ti", "4i", 0, 0.5, 0.2508], ["In", "1b", 0, 0, 0.5], ["In", "1c", 0.5, 0.5, 0], ["In", "1d", 0.5, 0.5, 0.5]]}}, "values": {"formation_energy_eV_per_atom": -0.221, "energy_above_hull_meV_per_atom": 58, "cohesive_energy_eV_per_atom": 4.17, "band_gap_eV": 0.0, "states_at_fermi_level_per_eV_per_atom": 0.72, "unenhanced_sommerfeld_coefficient_mJ_per_K2_per_mol_of_atoms": 1.7, "density_g_per_cm3": 6.63, "volume_Å3_per_atom": 19.64, "magnetic_order": "antiferromagnetic", "kind_of_order_is_decided_in_this_method": true, "net_moment_μB_per_formula_unit": 0.0, "dimensions_of_bonding": 3, "is_polar": false, "nearest_neighbours_Å": {"In–In": 2.97, "Ti–Ti": 2.97, "Zr–In": 2.97}, "neighbours": {"Zr": "4 In at 2.97 Å and 8 Ti at 3.08 Å [cuboctahedron]", "Ti": "4 Ti at 2.97 Å, 6 In (4 at 3.05 and 2 at 3.08 Å) and 2 Zr at 3.08 Å [cuboctahedron]", "In1": "4 In at 2.97 Å and 8 Ti at 3.05 Å [cuboctahedron]", "In2": "4 Zr at 2.97 Å and 8 Ti at 3.08 Å [cuboctahedron]", "In3": "4 In at 2.97 Å and 8 Ti at 3.05 Å [cuboctahedron]"}, "lowest_mixture_of_other_formulas": [{"formula": "Ti2In", "space_group": "I4/mmm", "share_of_atoms": 0.375, "formation_energy_eV_per_atom": -0.227, "structure_is_from": "OQMD"}, {"formula": "Zr2TiIn3", "space_group": "Cmmm", "share_of_atoms": 0.375, "formation_energy_eV_per_atom": -0.387, "structure_is_from": "Alexandria"}, {"formula": "Ti3In", "space_group": "I4/mmm", "share_of_atoms": 0.25, "formation_energy_eV_per_atom": -0.197, "structure_is_from": "the Materials Project"}], "energy_above_that_mixture_meV_per_atom": 58}, "run_times": {"relaxation_and_ground_state": ["The learned potential PET-MAD, first guess at the structure, which DFT may not use (8 atoms): 15 s on 4 vCPUs (AMD EPYC).", "r²SCAN single point, 25 runs: from 7 s (8 atoms, 196 k-points, light settings) to 62 s (8 atoms, 192 k-points, spin-polarised, light settings) on 4 vCPUs, summing to 11 min.", "r²SCAN single point, 5 runs (16 atoms, spin-polarised): from 9 s (100 k-points, light settings) to 31 s (288 k-points) on 16 vCPUs (AMD EPYC), summing to 79 s.", "r²SCAN relaxation, 6 runs (spin-polarised): from 16 s (8 atoms, 294 k-points, 4 steps) to 30 s (8 atoms, 294 k-points, 6 steps) on 16 vCPUs, summing to 2.2 min.", "r²SCAN single point with band energies (8 atoms, 576 k-points, bands at 144 k-points, spin-polarised): 25 s on 16 vCPUs (AMD EPYC).", "Together these used 1.8 vCPU-hours."]}}